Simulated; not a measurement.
{"series": "Films of LuSi (CrB type) with diffuse faces", "what_changes": "the face and the current's direction", "about": "These values are gathered from the members' own records, and the series may have further members that aren't given here. A pair of members is compared in the methods that have both. The methods disagree on it if two put it in opposite orders, each by more than any stated margin, and it's otherwise too close to tell if one is within that margin. Signs are counted likewise. A percentage is null where the mean size is within the margin. Agreement between methods doesn't show that they're right.", "quantities": [{"quantity": "the resistivity at 10 nm and 295 K, in µΩ cm", "methods_and_checks": ["Plane-wave PAW DFT, on perfect crystals, each at its functional's own 0 K lattice. Each film or square line is a flawless single crystal at 295 K, with the bulk's bands, and with walls that are assumed to scatter every electron diffusely. Grain boundaries, liners, surface states and confinement are left out, so the narrowest widths only show that model's limit. It's solved in the relaxation-time approximation, in which each state takes the transport time of the nearest patch of the Fermi surface in the bulk's full Boltzmann solution for scattering by phonons. A mean is over 192 evenly spread orientations, as for long grains in series. This model passed its lab check on elemental metals' films. With diffuse faces the main method differed from 16 measured rises in resistivity of thin single-crystal films, of 6 elemental metals and nearly all from one laboratory, by 39% on average (12 too low), where our limit for passing is 50%, and gave about half of the one magnet's. It differed from 12 less certain values by a factor of 1.5 on average. An earlier study of this model missed a stricter limit on more films. Lines are unchecked. No compound has a firm check. The indices count a conventional cell whose a, b and c are 4.14, 10.23 and 3.75 Å."], "members": [{"member": "(001), with the current along [100]", "r²SCAN": 88.9, "PBEsol": 83.9, "RPBE": 90.5, "r²SCAN with spin–orbit coupling": 88.0}, {"member": "(001), with the current at right angles to [100]", "r²SCAN": 60.7, "PBEsol": 57.0, "RPBE": 62.7, "r²SCAN with spin–orbit coupling": 60.9}, {"member": "(100), with the current along [001]", "r²SCAN": 10.7, "PBEsol": 10.6, "RPBE": 11.4, "r²SCAN with spin–orbit coupling": 10.9}, {"member": "(100), with the current at right angles to [001]", "r²SCAN": 40.9, "PBEsol": 39.5, "RPBE": 43.3, "r²SCAN with spin–orbit coupling": 41.4}, {"member": "(010), with the current along [001]", "r²SCAN": 11.6, "PBEsol": 11.4, "RPBE": 12.3, "r²SCAN with spin–orbit coupling": 11.8}, {"member": "(010), with the current at right angles to [001]", "r²SCAN": 71.9, "PBEsol": 67.7, "RPBE": 74.3, "r²SCAN with spin–orbit coupling": 72.0}, {"member": "(110), with the current along [001]", "r²SCAN": 10.9, "PBEsol": 10.8, "RPBE": 11.6, "r²SCAN with spin–orbit coupling": 11.1}, {"member": "(110), with the current at right angles to [001]", "r²SCAN": 46.6, "PBEsol": 44.7, "RPBE": 49.1, "r²SCAN with spin–orbit coupling": 47.1}, {"member": "(101), with the current along [10-1]", "r²SCAN": 50.6, "PBEsol": 47.7, "RPBE": 52.3, "r²SCAN with spin–orbit coupling": 50.8}, {"member": "(101), with the current at right angles to [10-1]", "r²SCAN": 53.4, "PBEsol": 50.2, "RPBE": 55.4, "r²SCAN with spin–orbit coupling": 53.8}, {"member": "(011), with the current along [100]", "r²SCAN": 87.4, "PBEsol": 82.3, "RPBE": 89.0, "r²SCAN with spin–orbit coupling": 86.7}, {"member": "(011), with the current at right angles to [100]", "r²SCAN": 51.2, "PBEsol": 48.2, "RPBE": 53.0, "r²SCAN with spin–orbit coupling": 51.6}, {"member": "(111), with the current along [1-10]", "r²SCAN": 55.7, "PBEsol": 52.5, "RPBE": 57.9, "r²SCAN with spin–orbit coupling": 56.1}, {"member": "(111), with the current at right angles to [1-10]", "r²SCAN": 45.1, "PBEsol": 42.7, "RPBE": 46.8, "r²SCAN with spin–orbit coupling": 45.3}], "agreement": {"margin": 0.5, "all methods": {"on_each_member's_sign": {"agree": 14, "disagree": 0}, "on_each_pair's_order": {"agree": 89, "disagree": 0, "too_close_to_tell": 2}}, "PBEsol against r²SCAN": {"on_each_member's_sign": {"agree": 14, "disagree": 0}, "on_each_pair's_order": {"agree": 89, "disagree": 0, "too_close_to_tell": 2}, "mean_difference": -2.6, "mean_absolute_difference_as_percent_of_the_mean_size": 5.3, "mean_absolute_difference_in_changes_between_members_as_percent_of_their_mean_size": 6.9}, "RPBE against r²SCAN": {"on_each_member's_sign": {"agree": 14, "disagree": 0}, "on_each_pair's_order": {"agree": 90, "disagree": 0, "too_close_to_tell": 1}, "mean_difference": 1.71, "mean_absolute_difference_as_percent_of_the_mean_size": 3.5, "mean_absolute_difference_in_changes_between_members_as_percent_of_their_mean_size": 2.5}, "r²SCAN with spin–orbit coupling against r²SCAN": {"on_each_member's_sign": {"agree": 14, "disagree": 0}, "on_each_pair's_order": {"agree": 90, "disagree": 0, "too_close_to_tell": 1}, "mean_difference": 0.136, "mean_absolute_difference_as_percent_of_the_mean_size": 0.7, "mean_absolute_difference_in_changes_between_members_as_percent_of_their_mean_size": 1.4}}}]}